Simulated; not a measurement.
{"formula": "Rb2TiSi6O15", "space_group": "Cc", "property": "effective masses", "method": {"name": "r²SCAN without spin–orbit coupling or phonons, as the bare bands' conductivity masses, averaged over each edge's carriers at 300 K", "program": "The DFT code and BoltzTraP2 26.3.1"}, "notes": ["A carrier's mass is the harmonic mean over directions.", "The distance to the next band is the least at one k-point, among the states within 0.1 eV of the edge.", "A density-of-states mass gives the effective density of states at 300 K, and can lie under the conductivity mass where a band isn't parabolic.", "Values are capped at 50 mₑ. A heavier mass is only rough, and the interpolation's noise can make it far too light.", "Coordinates of k are in the reciprocal axes of the conventional cell.", "The remaining notes are on the crystal's structure and ground state.", "In a wide-gap oxide of Ti, V, Nb, Ta, Mo or W, the gap in r²SCAN is typically 0 to 15% below the measured edge of absorption, by our tests."], "caution": "Some of these results are doubtful; see the notes after them.", "values": {"electron_mass_mₑ": "over 50", "electron_masses_by_direction_mₑ": {"at 6° from [101]": 32, "at 16° from [10−1]": "over 50", "along b": "over 50"}, "electron_density_of_states_mass_mₑ": 21, "effective_density_of_conduction_states_at_300_K_per_cm3": 2.4e+21, "conduction_bottom_at": "zone-boundary point k = (1, 0, 0)", "distance_to_the_next_conduction_band_eV": 0.0, "hole_mass_mₑ": 10, "hole_masses_by_direction_mₑ": {"at 3° from c": 4.1, "at 3° from the normal to the bc plane": 44, "along b": "over 50"}, "hole_density_of_states_mass_mₑ": 12, "effective_density_of_valence_states_at_300_K_per_cm3": 9.9e+20, "valence_top_at": "zone-boundary point k = (1, 0, 0)", "distance_to_the_next_valence_band_eV": 0.0}, "structure": {"cell": {"a": 12.765, "b": 7.346, "c": 15.123, "beta": 105.09}, "sites": [["Rb", "4a", 0, 0.1237, 0], ["Rb", "4a", 0.0167, 0.3682, 0.3319], ["Ti", "4a", 0.283, 0.2601, 0.9274], ["Si", "4a", 0.0578, 0.1787, 0.7673], ["Si", "4a", 0.2222, 0.4315, 0.5615], ["Si", "4a", 0.2359, 0.0743, 0.2778], ["Si", "4a", 0.2871, 0.0278, 0.5906], ["Si", "4a", 0.3242, 0.4488, 0.2665], ["Si", "4a", 0.4962, 0.1022, 0.0775], ["O", "4a", 0.0443, 0.3012, 0.6762], ["O", "4a", 0.0971, 0.4997, 0.5501], ["O", "4a", 0.1057, 0.0214, 0.2498], ["O", "4a", 0.1343, 0.2765, 0.8545], ["O", "4a", 0.2164, 0.2096, 0.556], ["O", "4a", 0.2374, 0.1405, 0.027], ["O", "4a", 0.2364, 0.2968, 0.2808], ["O", "4a", 0.2694, 0.4937, 0.9811], ["O", "4a", 0.2897, 0.0074, 0.1972], ["O", "4a", 0.2975, 0.4886, 0.6608], ["O", "4a", 0.2981, 0.02, 0.8716], ["O", "4a", 0.3355, 0.3819, 0.8336], ["O", "4a", 0.4148, 0.0625, 0.5914], ["O", "4a", 0.4369, 0.2398, 0.9991], ["O", "4a", 0.441, 0.3445, 0.2892]], "relaxed_in": "r²SCAN", "starting_structure": "a measured one from the Crystallography Open Database"}, "ground_state": {"method": "r²SCAN", "program": "dft", "energy_above_hull_meV_per_atom": 0, "magnetic_order": "none"}, "notes_on_the_results": {"notes": ["Electrons, whose edge lies at the zone-boundary point k = (1, 0, 0): 32.1 mₑ at 6° from [101], 220 at 16° from [10−1] and 320 along b, with a harmonic mean of 77. Their density-of-states mass, with all bands and valleys, is 20.7 mₑ. At the edge's own wavevector, the next band lies 0.05 eV higher. Among the states within 0.1 eV of the edge, that vertical distance falls to zero.", "Holes, whose edge lies at the zone-boundary point k = (1, 0, 0): 4.08 mₑ at 3° from c, 43.7 at 3° from the normal to the bc plane and 53 along b, with a harmonic mean of 10.5. Their density-of-states mass, with all bands and valleys, is 11.6 mₑ. At the edge's own wavevector, the next band lies 0.17 eV lower. Among the states within 0.1 eV of the edge, that vertical distance falls to zero."], "on_the_method": {"known_error": "We have no test on bands as narrow as its electrons' and holes', whose masses depend strongly on the functional, and whose real carriers often hop as small polarons."}}, "run_times": {"this_property": ["r²SCAN single point with band energies, 5 runs (48 atoms, 15 k-points): from 30 s (bands at 28 k-points) to 4.3 min (bands at 320 k-points) on 16 vCPUs (AMD EPYC), summing to 11 min.", "BoltzTraP2, band interpolation and Boltzmann transport (48 atoms, 14 bands, 202 irreducible k-points): 5 s on 4 vCPUs (AMD EPYC).", "Together these used 2.9 vCPU-hours."]}}